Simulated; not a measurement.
{"material": "amorphous SiO₂/largely crystalline HfO₂ with an oxide layer of 50% Mo and 50% Ti", "family": "dipole layers between amorphous silica and largely crystalline hafnia", "design": {"dopant": "Mo", "codopant": "Ti", "share": 50}, "added_cations_1e14_per_cm2": {"Mo": 3.63, "Ti": 3.63}, "method": "Learned potentials made this structure. NEP89 quenched the two films, and PET-MAD relaxed them, and then, with every mass set to 25 u, melted the middle of the stack at 5000 K, held it at 3200 K for 4.5 ps, cooled it to 1400 K in 9 ps and then to 100 K, and relaxed it. r²SCAN at 500 eV (PAW, Γ point, dipole correction) then relaxed it for up to 12 steps, towards 0.12 eV/Å. Atoms tagged 0 stayed where the potentials put them, and those tagged 2 moved as one body. The undoped stacks' and crystalline oxides' values were calculated beforehand in the DFT code, with the same PAW files. A threshold shift is the vacuum step of a blank, which is the same stack with a layer of HfO₂, less this stack's.", "check_against_measurements": "This method missed its check: for six elements, differences between mean shifts were 0.32 V off, where 0.25 was allowed and predicting no change gives 0.44. That supports a large change's direction, and not its size. The other quantities are unchecked. No measured shift was compared for Mo. Measured with Ti alone, in other stacks: about +0.25 V for 1 nm of its oxide (Maeng et al., Applied Physics Letters 96, 082905, 2010).", "limits": "There is no silicon channel, gate metal or fixed charge, and the layer was put at the interface by hand. The potentials have no explicit long-range electrostatics. PET-MAD's energies favour large dipoles more than r²SCAN's do, so it probably exaggerates differences between layers. The slab's free faces can set its gap. The melt's height is fixed by an assumed volume for each oxide, which the added thickness mostly repeats.", "note": "This is one small glass. Its step scatters from glass to glass by 0.6 to 1.2 V, depending on the layer, so only the mean of many is a prediction. A state's shares are as the DFT code divides it among the atoms, and another division would give other shares.", "zero_of_the_shifts": "The blank only adds HfO₂ to HfO₂, which should shift nothing, yet its vacuum step lies 0.26 ± 0.05 V from that of the stack with no layer, for an unknown cause. So the zero of these shifts is unsure by about that much, and those from the blank were mostly more negative than the measured ones.", "threshold_shift_of_all_cells_V": {"mean": -0.268, "standard_error": 0.067, "cells": 127, "mean_from_the_stack_with_no_layer": -0.002}, "r2SCAN": {"vacuum_step_hafnia_less_silica_eV": -1.251, "slab_gap_eV": 2.199, "highest_filled_state_shares": {"O": 0.94, "Si": 0.0, "Hf": 0.05, "Mo": 0.01, "Ti": 0.0}, "lowest_empty_state_shares": {"O": 0.36, "Si": 0.0, "Hf": 0.05, "Mo": 0.59, "Ti": 0.0}, "threshold_shift_V": -0.342, "largest_force_left_eV_per_angstrom": 0.083, "dopants": {"Mo": {"effective_coordination_number": 4.03, "oxygen_bond_angstrom": 1.791, "share_of_its_oxygens_on_Si": 0.17, "share_of_its_oxygens_on_Hf": 0.5}, "Ti": {"effective_coordination_number": 3.63, "oxygen_bond_angstrom": 1.822, "share_of_its_oxygens_on_Si": 0.41, "share_of_its_oxygens_on_Hf": 0.41}}, "Si_O_Si_bridges": 43, "oxygens_on_one_Si": 10, "O_O_bonds": 0}, "structure_from_the_learned_potentials": {"cell_angstrom": [10.5, 10.5, 30.0], "elements": "O O O Si O O Si O O Si Si Si O O Si Si O Si O Si O Si Si Si O O Si O Si O O O Si Si O O Si O O Si O O Si O O O O O O O O O O Si O Si Si O O Si O O O O O O O O Si O O O O O O O Hf Hf Hf Hf Hf Hf O Hf O Hf O O O O Hf O Hf O O O Hf O O Hf O O O O O O Hf Hf O O O O Hf Hf O O O O O O O O O O Hf O O O O O Hf Hf Hf Hf O Hf O Hf O O O O O Hf O O O O O O Mo O Mo O O O O Mo Ti O O Ti O O O Ti O O O Ti O Mo", "tags": "1001000010000011101111011111001000101000010000101111001100011000011101012112222121111112122211222211221111112121212121112122212122112222121212211111111111111111111111111111", "positions_angstrom": [[9.543, 9.69, 14.143], [1.394, 6.51, 7.518], [8.62, 4.161, 5.261], [0.939, 7.264, 11.198], [8.257, 10.079, 8.8], [5.277, 7.773, 5.732], [3.845, 8.242, 6.3], [9.301, 0.424, 6.699], [5.09, 8.394, 10.142], [4.896, 7.31, 9.011], [1.675, 0.043, 8.886], [8.517, 4.153, 8.388], [9.757, 8.275, 7.432], [2.667, 0.768, 7.849], [7.85, 10.308, 10.357], [5.332, 9.414, 11.334], [8.682, 5.407, 15.705], [6.628, 7.547, 6.586], [4.21, 5.994, 9.616], [4.043, 2.87, 11.695], [2.545, 3.569, 11.588], [7.327, 7.728, 12.111], [4.367, 3.67, 6.303], [2.429, 9.788, 11.667], [8.458, 1.288, 10.83], [10.413, 7.196, 14.749], [7.795, 2.796, 10.57], [10.486, 7.944, 12.274], [2.022, 5.938, 6.135], [6.277, 7.185, 8.153], [8.096, 8.801, 11.073], [3.202, 4.806, 6.169], [3.911, 0.792, 6.838], [8.727, 9.536, 7.35], [4.183, 2.284, 10.173], [3.847, 7.892, 7.904], [9.702, 8.176, 13.648], [3.892, 2.138, 5.88], [4.679, 3.568, 7.893], [0.535, 7.675, 8.238], [0.061, 2.708, 6.429], [6.569, 2.55, 9.536], [7.195, 4.681, 5.931], [7.486, 8.92, 6.518], [1.434, 8.998, 8.482], [0.747, 5.16, 5.418], [8.239, 7.5, 13.409], [3.81, 9.864, 6.058], [0.209, 7.154, 9.75], [6.28, 0.065, 10.718], [6.006, 8.565, 12.538], [4.05, 1.971, 13.019], [7.202, 4.192, 7.469], [10.064, 4.243, 6.08], [6.867, 6.198, 11.66], [6.418, 4.746, 12.292], [5.148, 2.332, 8.821], [7.341, 6.294, 5.87], [0.371, 0.977, 8.685], [9.485, 6.806, 16.014], [1.996, 0.225, 10.44], [2.702, 7.331, 5.546], [9.688, 4.899, 7.532], [8.979, 2.593, 8.505], [5.714, 4.137, 5.453], [1.522, 5.784, 11.548], [4.94, 4.249, 11.807], [8.378, 4.288, 9.994], [9.943, 1.676, 7.554], [2.224, 8.256, 11.202], [5.21, 1.019, 7.834], [3.998, 10.05, 11.877], [10.03, 0.923, 24.739], [7.387, 10.285, 16.397], [9.939, 4.59, 21.029], [1.281, 3.316, 22.723], [3.034, 4.734, 23.205], [1.281, 2.071, 24.311], [8.287, 7.316, 24.314], [9.696, 5.858, 19.339], [6.533, 4.735, 23.204], [8.412, 2.994, 20.65], [2.431, 8.222, 16.433], [6.539, 5.431, 19.247], [2.337, 1.14, 15.782], [1.226, 8.504, 18.082], [2.824, 7.76, 19.312], [8.292, 8.565, 22.732], [10.199, 2.054, 20.961], [1.283, 5.844, 22.924], [10.034, 9.98, 23.217], [1.285, 8.566, 22.731], [1.232, 3.518, 20.556], [6.18, 4.885, 16.997], [10.037, 8.612, 24.694], [3.032, 8.614, 24.687], [8.282, 2.069, 24.309], [3.031, 3.366, 24.68], [5.062, 6.738, 19.966], [6.878, 8.628, 17.396], [10.032, 3.365, 24.685], [4.782, 0.596, 22.921], [10.222, 7.865, 19.326], [8.258, 6.677, 20.496], [7.428, 6.867, 18.18], [1.214, 5.197, 19.321], [4.471, 8.654, 20.397], [3.274, 5.748, 19.273], [4.784, 5.848, 22.916], [5.355, 7.9, 16.235], [6.53, 3.365, 24.675], [3.079, 4.573, 21.026], [3.031, 9.982, 23.214], [0.923, 1.332, 17.152], [3.037, 6.171, 24.733], [4.773, 4.27, 19.128], [8.285, 0.592, 22.925], [6.333, 4.97, 13.933], [8.605, 8.102, 16.307], [6.496, 9.651, 21.047], [3.032, 0.926, 24.736], [5.095, 1.466, 19.13], [1.28, 0.594, 22.926], [4.78, 3.322, 22.721], [6.532, 9.983, 23.213], [6.58, 4.321, 21.021], [6.534, 6.172, 24.732], [1.729, 5.073, 14.548], [8.288, 3.316, 22.723], [8.285, 5.845, 22.921], [8.642, 8.627, 20.562], [4.661, 2.947, 20.654], [4.781, 2.071, 24.305], [4.786, 7.318, 24.311], [10.033, 6.17, 24.737], [10.034, 4.731, 23.209], [1.087, 3.44, 16.738], [1.284, 7.317, 24.316], [0.109, 9.758, 16.93], [6.535, 8.614, 24.685], [3.022, 9.892, 21.083], [4.784, 8.57, 22.729], [6.53, 0.925, 24.734], [1.327, 0.577, 20.52], [1.511, 2.513, 13.671], [5.394, 9.472, 18.792], [8.345, 4.334, 19.015], [10.117, 4.221, 12.837], [2.805, 2.058, 20.864], [9.733, 1.438, 16.141], [1.278, 4.137, 13.061], [3.004, 5.522, 17.303], [3.858, 8.343, 15.332], [10.138, 9.894, 21.084], [6.557, 1.744, 21.101], [1.889, 4.302, 8.952], [7.907, 1.626, 19.064], [7.079, 4.502, 15.565], [1.508, 5.054, 16.454], [7.886, 9.621, 18.989], [1.115, 2.188, 19.013], [2.836, 0.948, 14.08], [3.621, 7.265, 14.058], [1.802, 10.308, 13.066], [1.694, 10.294, 18.724], [2.738, 4.96, 10.149], [0.064, 6.338, 17.186], [7.325, 2.853, 15.582], [7.326, 3.42, 12.017], [9.118, 10.267, 15.867], [4.019, 9.998, 14.678], [6.57, 0.58, 19.61]]}, "structure_after_r2SCAN": {"cell_angstrom": [10.5, 10.5, 30.0], "elements": "O O O Si O O Si O O Si Si Si O O Si Si O Si O Si O Si Si Si O O Si O Si O O O Si Si O O Si O O Si O O Si O O O O O O O O O O Si O Si Si O O Si O O O O O O O O Si O O O O O O O Hf Hf Hf Hf Hf Hf O Hf O Hf O O O O Hf O Hf O O O Hf O O Hf O O O O O O Hf Hf O O O O Hf Hf O O O O O O O O O O Hf O O O O O Hf Hf Hf Hf O Hf O Hf O O O O O Hf O O O O O O Mo O Mo O O O O Mo Ti O O Ti O O O Ti O O O Ti O Mo", "tags": "1001000010000011101111011111001000101000010000101111001100011000011101012112222121111112122211222211221111112121212121112122212122112222121212211111111111111111111111111111", "positions_angstrom": [[9.703, 9.765, 14.135], [1.394, 6.51, 7.518], [8.62, 4.161, 5.261], [0.975, 7.271, 11.198], [8.257, 10.079, 8.8], [5.277, 7.773, 5.732], [3.845, 8.242, 6.3], [9.301, 0.424, 6.699], [5.103, 8.379, 10.152], [4.896, 7.31, 9.011], [1.675, 0.043, 8.886], [8.517, 4.153, 8.388], [9.757, 8.275, 7.432], [2.667, 0.768, 7.849], [7.876, 10.324, 10.356], [5.373, 9.407, 11.329], [8.94, 5.451, 15.618], [6.628, 7.547, 6.586], [4.227, 5.982, 9.609], [4.132, 2.909, 11.704], [2.635, 3.612, 11.657], [7.404, 7.766, 12.14], [4.367, 3.67, 6.303], [2.47, 9.784, 11.658], [8.483, 1.3, 10.823], [10.606, 7.259, 14.654], [7.81, 2.801, 10.564], [10.5, 8.02, 12.205], [2.022, 5.938, 6.135], [6.277, 7.185, 8.153], [8.15, 8.84, 11.09], [3.202, 4.806, 6.169], [3.911, 0.792, 6.838], [8.727, 9.536, 7.35], [4.193, 2.318, 10.178], [3.847, 7.892, 7.904], [9.807, 8.251, 13.63], [3.892, 2.138, 5.88], [4.679, 3.568, 7.893], [0.535, 7.675, 8.238], [0.061, 2.708, 6.429], [6.571, 2.551, 9.544], [7.195, 4.681, 5.931], [7.486, 8.92, 6.518], [1.434, 8.998, 8.482], [0.747, 5.16, 5.418], [8.319, 7.6, 13.447], [3.81, 9.864, 6.058], [0.244, 7.141, 9.751], [6.304, 0.062, 10.701], [6.061, 8.584, 12.541], [4.192, 1.987, 13.009], [7.202, 4.192, 7.469], [10.064, 4.243, 6.08], [6.976, 6.226, 11.699], [6.514, 4.768, 12.309], [5.148, 2.332, 8.821], [7.341, 6.294, 5.87], [0.371, 0.977, 8.685], [9.758, 6.829, 15.961], [1.999, 0.215, 10.44], [2.702, 7.331, 5.546], [9.688, 4.899, 7.532], [8.979, 2.593, 8.505], [5.714, 4.137, 5.453], [1.539, 5.798, 11.595], [5.038, 4.28, 11.81], [8.382, 4.296, 9.988], [9.943, 1.676, 7.554], [2.276, 8.246, 11.204], [5.21, 1.019, 7.834], [4.038, 10.07, 11.844], [10.42, 0.953, 24.689], [7.666, 10.314, 16.434], [10.335, 4.637, 20.975], [1.671, 3.346, 22.673], [3.423, 4.763, 23.154], [1.67, 2.101, 24.26], [8.676, 7.345, 24.264], [10.046, 5.841, 19.278], [6.923, 4.764, 23.153], [8.784, 2.979, 20.613], [2.718, 8.184, 16.407], [6.896, 5.419, 19.187], [2.618, 1.104, 15.763], [1.563, 8.52, 18.071], [3.173, 7.766, 19.288], [8.682, 8.595, 22.681], [10.58, 2.095, 20.968], [1.672, 5.874, 22.873], [10.423, 10.009, 23.167], [1.674, 8.595, 22.68], [1.613, 3.538, 20.506], [6.533, 4.723, 16.974], [10.426, 8.642, 24.643], [3.422, 8.644, 24.637], [8.672, 2.098, 24.259], [3.42, 3.396, 24.629], [5.433, 6.755, 19.885], [7.173, 8.616, 17.365], [10.421, 3.394, 24.634], [5.171, 0.625, 22.87], [10.609, 7.83, 19.334], [8.566, 6.682, 20.39], [7.737, 6.817, 18.048], [1.582, 5.166, 19.175], [4.83, 8.658, 20.357], [3.64, 5.76, 19.207], [5.174, 5.878, 22.866], [5.647, 7.944, 16.167], [6.92, 3.395, 24.624], [3.431, 4.625, 20.975], [3.42, 10.012, 23.163], [1.237, 1.321, 17.16], [3.427, 6.201, 24.682], [5.124, 4.276, 19.094], [8.674, 0.622, 22.874], [6.464, 4.976, 13.948], [8.908, 8.143, 16.289], [6.876, 9.684, 21.012], [3.422, 0.955, 24.685], [5.508, 1.502, 19.081], [1.67, 0.623, 22.876], [5.169, 3.351, 22.67], [6.921, 10.012, 23.162], [6.954, 4.323, 20.969], [6.924, 6.201, 24.681], [1.854, 5.106, 14.6], [8.678, 3.346, 22.672], [8.674, 5.874, 22.87], [9.024, 8.618, 20.525], [5.056, 2.946, 20.607], [5.17, 2.101, 24.254], [5.175, 7.348, 24.26], [10.422, 6.199, 24.686], [10.423, 4.761, 23.158], [1.452, 3.41, 16.743], [1.674, 7.346, 24.265], [0.421, 9.756, 16.926], [6.925, 8.643, 24.634], [3.406, 9.923, 21.033], [5.173, 8.6, 22.678], [6.919, 0.955, 24.683], [1.703, 0.596, 20.499], [1.648, 2.514, 13.738], [5.746, 9.494, 18.778], [8.713, 4.314, 18.98], [10.213, 4.198, 12.932], [3.197, 2.094, 20.82], [10.023, 1.464, 16.204], [1.377, 4.133, 13.143], [3.392, 5.533, 17.235], [4.12, 8.304, 15.275], [10.517, 9.918, 21.026], [6.937, 1.75, 21.082], [1.893, 4.319, 9.001], [8.354, 1.566, 19.072], [7.38, 4.47, 15.486], [1.827, 5.046, 16.517], [8.233, 9.556, 18.959], [1.457, 2.182, 19.005], [3.004, 0.914, 14.043], [3.88, 7.192, 14.03], [1.883, 10.308, 13.073], [2.048, 10.297, 18.698], [2.755, 4.976, 10.194], [0.335, 6.336, 17.121], [7.739, 2.846, 15.382], [7.395, 3.424, 12.026], [9.394, 10.305, 15.896], [4.199, 9.942, 14.577], [6.954, 0.575, 19.581]]}, "run_times": ["melt and quench of 2 cells with the learned potential PET-MAD, 64 runs (172 atoms): 2,129 to 6,232 s each on 4 vCPUs (AMD EPYC, Intel Xeon).", "r²SCAN relaxation, 128 runs (172 atoms): 163 to 1,168 s each on 16 vCPUs (AMD EPYC, Intel Xeon).", "HSE06 single point, 4 runs (172 atoms): 788 to 1,011 s each on 16 vCPUs (AMD EPYC)."]}